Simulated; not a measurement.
{"formula": "Na3Mg2P5O16", "space_group": "P2/c", "property": "lattice thermal conductivity", "of": {"temperature_K": 600}, "method": {"name": "the phonons' Boltzmann equation with three-phonon, four-phonon and isotope scattering, and wave-like tunnelling between branches, on forces from r²SCAN", "program": "The DFT code, phono3py 4.13 and FourPhonon 1.3, with our own scripts for the force constants", "known_error": "In our test of r²SCAN near 300 K on 7 crystals with such strongly damped phonons, it was typically a factor of 1.4 from the measured value, and mostly too low."}, "notes": ["The conductivity is a mean over directions, for the perfect lattice as it is at 0 K, whether or not that survives to this temperature.", "The force constants were fitted to the forces in 70 randomly displaced supercells, with Born charges found by perturbation theory with r²SCAN.", "The strongest bonds set the cubic forces' share, which says little of a loosely held atom.", "The carriers' medians are weighted by the heat that each mode carries, and that of the free path needn't be the product of the other two. These medians follow whichever modes still carry the heat, so more scattering can raise them.", "Branches are counted from the lowest at each wavevector.", "The phonons' mesh has 75 wavevectors, and a listed mode's share of the heat is that of all its equivalent wavevectors together. The modes nearest Γ also stand for the longer waves that the mesh misses, so their shares, and those of the lowest frequencies, depend on the mesh. The four-phonon rates are sampled at random, so the lifetime and share of a mode that is scattered mostly that way can be far off.", "Tunnelling between branches is in the conductivity, and is left out of the shares of the heat and of the medians.", "An element's sites are numbered in the order in which the structure lists them.", "Wavevectors q are in the reciprocal axes of the conventional cell.", "The remaining notes are on the crystal's structure and ground state.", "The gap in r²SCAN is typically 20 to 30% too narrow, by our tests."], "caution": "Some of these results are doubtful; see the notes after them.", "values": {"conductivity_W_per_m_K": 1.2, "conductivity_by_axis_W_per_m_K": {"a": 1.2, "b": 1.2, "c": 1.3}, "principal_conductivities_W_per_m_K": [1.1, 1.2, 1.4], "isotopically_pure_conductivity_W_per_m_K": 1.2, "conductivity_in_100_nm_grains_W_per_m_K": 1.2, "frequency_below_which_heat_is_carried_in_100_nm_grains_cm-1": {"50%": 72, "90%": 548}, "percent_of_heat_by_the_lowest_three_branches_in_100_nm_grains": 41, "lattice_thermal_diffusivity_mm2_per_s": 0.44, "isochoric_heat_capacity_MJ_per_m3_K": 2.81, "heat_carriers": {"median_free_path_nm": 2.8, "median_speed_km_per_s": 2.5, "median_lifetime_ps": 1.1, "percent_of_heat_capacity_that_carries_half_the_heat": 0.79}, "frequency_below_which_heat_is_carried_cm-1": {"50%": 66, "90%": 536}, "percent_of_heat_by_frequency_cm-1": {"0 to 100": 66, "100 to 200": 13, "200 to 300": 4, "300 to 400": 4, "400 to 500": 1, "500 to 600": 4, "600 to 700": 0, "700 to 800": 1, "800 to 900": 0, "900 to 1000": 2, "over 1000": 5}, "percent_of_heat_by_branch": {"1": 12, "2": 24, "3": 7, "4": 7, "5": 6, "6": 2, "7 to 156": 41}, "modes_that_carry_the_most_heat": [{"branch": 2, "at": "q = (0, 0, 1/3)", "equivalent_wavevectors": 2, "frequency_cm-1": 22, "speed_km_per_s": 3.5, "lifetime_ps": 17, "percent_of_heat": 7.8}, {"branch": 1, "at": "q = (0, 0, 1/3)", "equivalent_wavevectors": 2, "frequency_cm-1": 16, "speed_km_per_s": 2.9, "lifetime_ps": 13, "percent_of_heat": 3.9}, {"branch": 2, "at": "q = (0, 1/5, 1/3)", "equivalent_wavevectors": 4, "frequency_cm-1": 43, "speed_km_per_s": 3.5, "lifetime_ps": 2.3, "percent_of_heat": 3.4}, {"branch": 4, "at": "q = (0, 0, 1/3)", "equivalent_wavevectors": 2, "frequency_cm-1": 39, "speed_km_per_s": 5.8, "lifetime_ps": 2.6, "percent_of_heat": 3.1}, {"branch": 2, "at": "q = (0, 1/5, 0)", "equivalent_wavevectors": 2, "frequency_cm-1": 38, "speed_km_per_s": 3.7, "lifetime_ps": 3.1, "percent_of_heat": 3.0}, {"branch": 1, "at": "q = (1/5, 0, 0)", "equivalent_wavevectors": 2, "frequency_cm-1": 44, "speed_km_per_s": 2.8, "lifetime_ps": 3.4, "percent_of_heat": 2.7}, {"branch": 3, "at": "q = (0, 1/5, 0)", "equivalent_wavevectors": 2, "frequency_cm-1": 50, "speed_km_per_s": 4.1, "lifetime_ps": 1.8, "percent_of_heat": 2.2}, {"branch": 2, "at": "q = (1/5, 1/5, 0)", "equivalent_wavevectors": 4, "frequency_cm-1": 56, "speed_km_per_s": 2.6, "lifetime_ps": 2.1, "percent_of_heat": 2.0}], "heat_capacity_weighted_anharmonic_linewidth_percent_of_frequency": 7.6, "that_linewidth_without_four_phonon_scattering_percent": 4.4, "cubic_forces_at_classical_thermal_displacements_percent_of_harmonic": 19, "four_phonon_percent_of_heat_carrying_phonons_scattering": 31, "tunnelling_percent_of_conductivity": 65}, "structure": {"cell": {"a": 5.174, "b": 6.85, "c": 18.6, "beta": 90.11}, "sites": [["Na", "2e", 0, 0.0315, 0.25], ["Na", "4g", 0.248, 0.3543, 0.4677], ["Mg", "4g", 0.2304, 0.1779, 0.9085], ["P", "2f", 0.5, 0.7425, 0.25], ["P", "4g", 0.257, 0.4739, 0.63], ["P", "4g", 0.2735, 0.1214, 0.083], ["O", "4g", 0.016, 0.432, 0.891], ["O", "4g", 0.1004, 0.0254, 0.6197], ["O", "4g", 0.1573, 0.2165, 0.0165], ["O", "4g", 0.2884, 0.2993, 0.1438], ["O", "4g", 0.3059, 0.4022, 0.7103], ["O", "4g", 0.3386, 0.1465, 0.8019], ["O", "4g", 0.4478, 0.064, 0.4268], ["O", "4g", 0.4629, 0.3971, 0.5806]], "relaxed_in": "r²SCAN", "starting_structure": "a measured one from the Crystallography Open Database"}, "ground_state": {"method": "r²SCAN", "program": "dft", "energy_above_hull_meV_per_atom": 0, "magnetic_order": "none"}, "notes_on_the_results": {"notes": ["The direction of the lowest principal value lies 41° from a.", "The conductivity would be 24% higher without four-phonon scattering, and unchanged in the relaxation-time approximation.", "Our own correction for the longest sound waves, which phono3py's mesh samples poorly, gives 4% of the conductivity.", "The grains' walls are taken to scatter every phonon. The conductivity in grains includes 0.80 W/(m K) of tunnelling, which was calculated again with the walls' scattering added to the modes' widths.", "Tunnelling isn't calculated again for the mean values without four-phonon scattering and with one isotope of each element, but is held at 0.80 W/(m K).", "By the fitted force constants, the lowest optical mode at Γ is 48 cm⁻¹, moving the atoms mostly along b, with 57% of its kinetic energy on O (13% on O5) and 26% on P (14% on P2 and 12% on P3); and the lowest mode of the waves that double the cell, at q = (0, 0, 1/2), is 25 cm⁻¹, moving the atoms mostly along b, with 51% of its kinetic energy on O, 28% on P (12% on P2 and 12% on P3) and 12% on Na. Under 40 cm⁻¹ the fit can be off by tens of cm⁻¹, and can hide a weak instability. A mode can be low because its atoms are heavy, so these shares needn't show which atom is held most loosely.", "At 600 K its phonons are strongly damped. Heat then also shifts their frequencies, which is left out, and can change the value by a third or more.", "A separate calculation of its harmonic spectrum, by frozen waves, found no imaginary mode at its own wavevectors."]}, "run_times": {"this_property": ["Drawing of randomly displaced supercells: 12 s on 4 vCPUs (Intel Xeon).", "r²SCAN single point, 74 runs: from 9 s (156 atoms, 2 k-points) to 70 s (260 atoms, 2 k-points) on 16 vCPUs, summing to 41 min.", "r²SCAN DFPT permittivity and Born charges with their ground state (52 atoms, 16 k-points, further k-points of its own for the field's response): 88 s on 16 vCPUs (Intel Xeon).", "phono3py and FourPhonon, phonon Boltzmann transport with three-phonon scattering and randomly sampled four-phonon processes, after a fit of force constants to given forces (52 atoms, 75 three-phonon q-points): 34 min on 16 vCPUs (AMD EPYC).", "Together these used 20 vCPU-hours."]}}